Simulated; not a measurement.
{"formula": "Mg6PdO8", "space_group": "Fm-3m", "property": "large polarons", "method": {"name": "r²SCAN, by Fröhlich's model and Feynman's solution of it, from the band masses, the Born charges and the vibrations at Γ", "program": "dft", "known_error": "In our tests on six simple semiconductors and halides, the electrons' coupling lay within 20% of the value that follows from measurements in five (listed by Devreese, arXiv:cond-mat/0004497) and was half of it in CuCl (whose measured phonon we took from memory), and holes, edges of d or f bands and compounds of Pb, Bi or Po weren't tested."}, "notes": ["Masses are in electron masses, at the polar phonons' energy from each band edge, and α is the Fröhlich coupling. The model leaves out short-range forces, which can trap a carrier whatever its α.", "The remaining notes are on the crystal's structure and ground state.", "In our tests on compounds of Rh, Ir, Pd, Pt or Au with oxygen or a halogen, the gap in r²SCAN was typically 30 to 50% narrower than HSE06's, which may itself be too wide."], "caution": "Some of these results are doubtful; see the notes after them.", "structure": {"cell": {"a": 8.429}, "sites": [["Mg", "24d", 0, 0.25, 0.25], ["Pd", "4a", 0, 0, 0], ["O", "8c", 0.25, 0.25, 0.25], ["O", "24e", 0.2377, 0, 0]], "relaxed_in": "r²SCAN", "starting_structure": "a guess, made by putting other elements into another crystal's structure, and relaxing or resizing it with learned potentials"}, "values": {"electron_frohlich_coupling": 2.04, "electron_polaron_binding_meV": 161, "electron_polaron_mass_m_e": 1.3, "hole_frohlich_coupling": 6.65, "hole_polaron_binding_meV": null, "hole_polaron_mass_m_e": null, "mean_longitudinal_polar_phonon_meV": 77}, "ground_state": {"method": "r²SCAN", "program": "dft", "energy_above_hull_meV_per_atom": 0, "magnetic_order": "none"}, "notes_on_the_results": {"notes": ["ε∞ is 3.61 and ε₀ is 8.77, and 1/ε∞ − 1/ε₀, as a mean over directions, is 0.163. The longitudinal polar modes that screen most lie between 68 and 86 meV.", "Electrons, at X: the conductivity mass is 0.87, and α uses ⟨√m⟩² = 0.87. Summed over the polar modes, α is 2.04, and with a mean phonon of 77 meV the length √(ħ/2mω) is 7.6 Å. The polaron is bound by 161 meV, and its mass is 1.3.", "Holes, at X: the conductivity mass is 11, and α uses ⟨√m⟩² = 9.2, over 2 bands. Summed over the polar modes, α is 6.65, and with a mean phonon of 77 meV the length √(ħ/2mω) is 2.3 Å. The polaron is bound by 583 meV, and its mass is 230. With the band's anisotropy, the coupling is taken to add to the polaron's mass as α = 7.50 would in a round band. The bands' mixing, which is left out, would make the polaron heavier. By direction and band, the masses run from about 1.9 to 21 or more, so one mass stands for them only roughly. The polaron's binding and mass count as no value, since so strongly coupled a carrier may well trap itself and hop, which a large polaron's model doesn't describe."]}, "run_times": {"this_property": ["r²SCAN DFPT Γ-point phonons, permittivity and Born charges with their ground state (15 atoms, 5×5×5 k-mesh, further k-points of its own for the field's response): 20 s on 16 vCPUs (AMD EPYC).", "r²SCAN single point with band energies (15 atoms, 4×4×4 k-mesh, bands at 56 k-points): 16 s on 4 vCPUs (AMD EPYC).", "Together these used 6.4 vCPU-minutes."]}}